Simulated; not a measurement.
{"formula": "Ta3Ru5", "space_group": "Pbam", "property": "optical response and colour of a metal", "method": {"name": "r²SCAN", "program": "dft", "known_error": "In our tests on 21 metals, its reflectance near 633 nm missed the measured one by 4 percentage points in the median, but by 19 to 28 in copper, TiN and AuAl₂, and in an earlier test by 38 in VN."}, "notes": ["The spectrum is that of independent particles, without local fields or spin–orbit coupling. The free electrons' damping isn't calculated, but taken as 0.1 eV. The transitions between bands are smeared by 0.1 eV, and their lifetimes, which would smooth peaks and dips, are left out.", "A reflectance is a flat surface's at normal incidence, and the colour is that of its mirror reflection in daylight. They and ε are means over polarisations. The film is free-standing and has that mean ε, and the sunlight is AM1.5G. The sphere is far smaller than the wavelength, and a value for a range is a mean over photon energy.", "The lowest plasmon is taken as the first energy at which ε₁ rises through zero with an ε₂ under 2, or under 5 if that zero is sharp. The strongest peak of energy loss can lie far higher. Over 8 eV ε₁ often grazes zero, so the plasmon can be many eV wide, and another zero could have counted. Its energy hasn't been tested against measurement."], "structure": {"cell": {"a": 5.407, "b": 10.481, "c": 4.298}, "sites": [["Ta", "2a", 0, 0, 0], ["Ta", "4h", 0.1507, 0.3578, 0.5], ["Ru", "2c", 0, 0.5, 0], ["Ru", "4g", 0.1276, 0.7642, 0], ["Ru", "4h", 0.1742, 0.1082, 0.5]], "relaxed_in": "r²SCAN", "starting_structure": "a guess, made by putting other elements into another crystal's structure, and relaxing or resizing it with learned potentials"}, "values": {"unscreened_plasma_energy_of_free_electrons_eV": 3.35, "least_unscreened_plasma_energy_over_polarisations_eV": 2.73, "polarisation_of_plasmon_and_onset": "along a", "lowest_plasmon_eV": 11.29, "interband_onset_eV": null, "reflectance_percent": {"450 nm": 58, "550 nm": 55, "633 nm": 53, "650 nm": 53}, "permittivity_at_633_nm": {"ε1": 19, "ε2": 26}, "interband_ε2": {"0.5 eV": 62, "0.75 eV": 49, "1 eV": 35, "1.25 eV": 24, "1.5 eV": 24, "2 eV": 26, "3 eV": 33, "5 eV": 18}, "colour_CIELAB": {"L*": 79, "a*": 0, "b*": -3, "C*": 3}, "sunlight_absorbed_by_an_opaque_piece_percent": 43, "daylight_through_a_10_nm_film_percent": 14, "width_of_hyperbolic_range_eV": 0.0, "absorption_of_a_small_sphere_in_water_um2_per_um3": {"400 to 700 nm": 6.3, "700 to 1350 nm": 3.8}, "mean_interband_ε2_from_800_to_2500_nm": 37}, "ground_state": {"method": "r²SCAN", "program": "dft", "energy_above_hull_meV_per_atom": 0, "magnetic_order": "none"}, "notes_on_the_results": {"notes": ["The free electrons' plasma energy is 3.35 eV (3.7 along a, 2.7 along b and 3.6 along c). The plasmon is given for light polarised along a, where the crystal conducts best. That polarisation's ε₁ first rises through zero at 0.71 eV, but with an ε₂ of 40 that is too damped to count as a plasmon. The lowest zero that is sharp, or has little loss, is the plasmon at 11.29 eV.", "Up to 8 eV, the mean ε₂ of the transitions between bands has a local peak of 33 at 2.8 eV. For light polarised along a, the ε₂ of the transitions between bands is already over 1 at 0.3 eV, the lowest energy that is looked at, so no onset is given. A clear window, in which it stays under 1 just above the plasmon, is looked for only where the plasmon lies under 5 eV.", "At 633 nm, depending on the polarisation, it reflects 52% along a, 50% along b and 57% along c, a contrast of 7 points.", "The absorption of a small sphere of it in water has no strong, clear peak between 0.5 and 5 eV, but rises to 28 μm² per μm³ by 5 eV. The sphere's plasmon needs ε₁ near −3.5 and a small ε₂.", "From 3.41 eV to 3.84 eV, ε₁ is negative for one polarisation and positive for another, and that is the widest of several such stretches. But to count as hyperbolic it has to be larger in size than ε₂ in both, and no such range is 0.05 eV wide. Within that stretch it comes nearest at 3.49 eV, where ε is 0.23 + 31i along a, 1.4 + 28i along b and −1.4 + 28i along c."]}, "run_times": {"this_property": ["r²SCAN single point with independent-particle optics (16 atoms, 252 k-points, 126-point k-mesh for the optics, 274 bands, k·p interpolation between the k-points): 6.0 min on 4 vCPUs (Intel Xeon)."]}}